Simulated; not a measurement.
{"formula": "Y4Ir3Ge", "space_group": "Pmm2", "property": "electric field gradients and quadrupole couplings", "method": {"name": "r²SCAN", "program": "dft", "known_error": "These runs use's own PAW data, which differ from the ground state's."}, "notes": ["The gradients are for atoms at rest. Vzz is the tensor's principal value of largest size. A coupling is the size of eQVzz/h, for the isotope's tabulated quadrupole moment Q (Stone, IAEA, INDC(NDS)-0833, 2021). A site's number counts its element's sites in the structure's order.", "Spin–orbit coupling is left out, which can move the gradients at and beside Ir. In our tests it moved some heavy elements' by next to nothing, and Bi's in Bi₂Se₃ by over half."], "caution": "Some of these results are doubtful; see the notes after them.", "values": {"sites": {"Y1": {"Vzz_1e21_V_per_m2": -3.87, "asymmetry": 0.21}, "Y2": {"Vzz_1e21_V_per_m2": 2.82, "asymmetry": 0.8}, "Y3": {"Vzz_1e21_V_per_m2": 2.52, "asymmetry": 0.93}, "Y4": {"Vzz_1e21_V_per_m2": -4.37, "asymmetry": 0.73}, "Ir1": {"Vzz_1e21_V_per_m2": 16.4, "asymmetry": 0.17, "Vzz_axis": "along a", "isotope": "191Ir", "quadrupole_coupling_size_MHz": 323, "highest_NQR_line_MHz": 162}, "Ir2": {"Vzz_1e21_V_per_m2": 16.9, "asymmetry": 0.17, "Vzz_axis": "along a", "isotope": "191Ir", "quadrupole_coupling_size_MHz": 333, "highest_NQR_line_MHz": 167}, "Ir3": {"Vzz_1e21_V_per_m2": 29.6, "asymmetry": 0.07, "Vzz_axis": "along a", "isotope": "191Ir", "quadrupole_coupling_size_MHz": 584, "highest_NQR_line_MHz": 292}, "Ge": {"Vzz_1e21_V_per_m2": -1.67, "asymmetry": 0.24, "isotope": "73Ge", "quadrupole_coupling_size_MHz": 7.91, "highest_NQR_line_MHz": 1.31}}}, "structure": {"cell": {"a": 3.972, "b": 4.168, "c": 10.572}, "sites": [["Y", "1a", 0, 0, 0], ["Y", "1b", 0, 0.5, 0.2929], ["Y", "1c", 0.5, 0, 0.5005], ["Y", "1d", 0.5, 0.5, 0.7811], ["Ir", "1a", 0, 0, 0.7274], ["Ir", "1b", 0, 0.5, 0.5673], ["Ir", "1c", 0.5, 0, 0.215], ["Ge", "1d", 0.5, 0.5, 0.073]], "relaxed_in": "r²SCAN", "starting_structure": "a calculated one from the Alexandria database"}, "ground_state": {"method": "r²SCAN", "program": "dft", "energy_above_hull_meV_per_atom": 42, "magnetic_order": "none"}, "notes_on_the_results": {"notes": ["By Löwdin's projections in the DFT code, Ir1's d orbitals hold 8.20 electrons, and dxy + dx²−y² − (dxz + dyz)/2 − dz² is −0.10, with z along the axis of Vzz; Ir2's d orbitals hold 8.23 electrons, and dxy + dx²−y² − (dxz + dyz)/2 − dz² is −0.08, with z along the axis of Vzz; Ir3's d orbitals hold 8.16 electrons, and dxy + dx²−y² − (dxz + dyz)/2 − dz² is −0.15, with z along the axis of Vzz. These counts move charge from anions to cations, so they compare only between sites with like neighbours, and to about 0.03 electron. A positive imbalance makes Vzz more positive, but uneven p orbitals, which aren't counted, often outweigh it.", "The gradient at Ir1, Ir2 and Ir3 is less sure than the known error says.", "At Y1, Y2, Y3, Y4 and Ge, a coarser mesh of k-points may change the gradient by up to a quarter, or by 0.04 × 10²¹ V/m² where it is small.", "Where the asymmetry is near 1, Vzz's sign and axis say little."]}, "run_times": {"this_property": ["r²SCAN single point with electric field gradients (8 atoms, 2,340 k-points): 99 s on 4 vCPUs (Intel Xeon).", "r²SCAN single point with electric field gradients on a coarser k-mesh as a check (8 atoms, 1,056 k-points): 88 s on 4 vCPUs (Intel Xeon).", "r²SCAN single point (8 atoms, 528 k-points): 46 s on 4 vCPUs (AMD EPYC).", "Together these used 16 vCPU-minutes."]}}